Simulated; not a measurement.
{"formula": "BeAl6O10", "space_group": "P2_1/c", "property": "relaxed structure and ground state", "method": {"name": "rev-vdW-DF2", "program": "VASP 6.6.1", "in_general": "The crystal is relaxed with density functional theory in VASP, a plane-wave PAW code, using rev-vdW-DF2, a nonlocal van der Waals functional, with spin. DFT starts from a learned potential's guess (PET-MAD or PET-OMat) where that lies near the starting structure, and from the starting structure too where the guess goes far. A few collinear magnetic orders are tried wherever a moment survives, and the relaxation keeps the starting symmetry unless such an order lowers it. All this is at 0 K, for perfectly ordered crystals, without zero-point energy, spin–orbit coupling or a Hubbard U. VASP gives the energies, forces and stresses, and our own optimiser moves the atoms and the cell, with the stress corrected for the finite cutoff."}, "values": {"volume_Å3_per_atom": 8.82, "density_g_per_cm3": 3.66, "formation_energy_eV_per_atom": -3.188, "band_gap_eV": 5.38, "least_direct_gap_eV": 5.38, "magnetic_order": "none"}, "structure": {"cell": {"a": 8.976, "b": 13.906, "c": 9.61, "beta": 90.02}, "sites": [["Be", "4e", 0.1555, 0.1444, 0.1256], ["Be", "4e", 0.3444, 0.6454, 0.3724], ["Al", "4e", 0.0582, 0.1492, 0.4591], ["Al", "4e", 0.1228, 0.6405, 0.5449], ["Al", "4e", 0.1294, 0.5411, 0.2799], ["Al", "4e", 0.1302, 0.7484, 0.2941], ["Al", "4e", 0.1403, 0.542, 0.8071], ["Al", "4e", 0.1455, 0.1559, 0.7904], ["Al", "4e", 0.3537, 0.6554, 0.039], ["Al", "4e", 0.3651, 0.0397, 0.03], ["Al", "4e", 0.3658, 0.0426, 0.5584], ["Al", "4e", 0.3699, 0.2483, 0.0454], ["Al", "4e", 0.3766, 0.1403, 0.2948], ["Al", "4e", 0.4436, 0.6488, 0.7057], ["O", "4e", 0.0006, 0.0589, 0.8521], ["O", "4e", 0.0049, 0.7432, 0.6309], ["O", "4e", 0.0072, 0.0495, 0.3628], ["O", "4e", 0.0088, 0.6555, 0.8685], ["O", "4e", 0.0196, 0.6464, 0.3762], ["O", "4e", 0.2416, 0.6488, 0.7108], ["O", "4e", 0.2455, 0.056, 0.7099], ["O", "4e", 0.2447, 0.15, 0.9707], ["O", "4e", 0.244, 0.2376, 0.2058], ["O", "4e", 0.2488, 0.5558, 0.447], ["O", "4e", 0.2484, 0.0536, 0.1995], ["O", "4e", 0.2539, 0.651, 0.2184], ["O", "4e", 0.2554, 0.7382, 0.4545], ["O", "4e", 0.2586, 0.5521, 0.9609], ["O", "4e", 0.26, 0.1498, 0.461], ["O", "4e", 0.4801, 0.1484, 0.1279], ["O", "4e", 0.4921, 0.1535, 0.6198], ["O", "4e", 0.4937, 0.5494, 0.6086], ["O", "4e", 0.4952, 0.2432, 0.3828], ["O", "4e", 0.4976, 0.5591, 0.105]], "relaxed_in": "rev-vdW-DF2", "starting_structure": "a measured one from the Crystallography Open Database", "before_relaxation": {"space_group": "P2_1/c", "cell": {"a": 8.924, "b": 13.812, "c": 9.548, "beta": 90.03}, "sites": [["Be", "4e", 0.1557, 0.1441, 0.1254], ["Be", "4e", 0.3444, 0.645, 0.3722], ["Al", "4e", 0.0586, 0.1494, 0.4588], ["Al", "4e", 0.1229, 0.6407, 0.5451], ["Al", "4e", 0.1289, 0.5412, 0.2797], ["Al", "4e", 0.1301, 0.7484, 0.2944], ["Al", "4e", 0.1405, 0.542, 0.8074], ["Al", "4e", 0.1456, 0.1559, 0.7904], ["Al", "4e", 0.3535, 0.6554, 0.0389], ["Al", "4e", 0.3653, 0.0397, 0.0301], ["Al", "4e", 0.3657, 0.0426, 0.5586], ["Al", "4e", 0.3702, 0.2484, 0.0456], ["Al", "4e", 0.3768, 0.1405, 0.2951], ["Al", "4e", 0.4433, 0.6489, 0.7055], ["O", "4e", 0.0005, 0.059, 0.852], ["O", "4e", 0.0046, 0.7432, 0.6312], ["O", "4e", 0.008, 0.0497, 0.3624], ["O", "4e", 0.0087, 0.6556, 0.8692], ["O", "4e", 0.02, 0.6464, 0.3767], ["O", "4e", 0.2416, 0.6487, 0.7108], ["O", "4e", 0.245, 0.0557, 0.7097], ["O", "4e", 0.2454, 0.1501, 0.9704], ["O", "4e", 0.2447, 0.2379, 0.206], ["O", "4e", 0.2482, 0.5555, 0.4472], ["O", "4e", 0.2492, 0.0535, 0.1999], ["O", "4e", 0.2531, 0.651, 0.2179], ["O", "4e", 0.2548, 0.7387, 0.4546], ["O", "4e", 0.259, 0.552, 0.961], ["O", "4e", 0.2604, 0.1498, 0.461], ["O", "4e", 0.4797, 0.1485, 0.1285], ["O", "4e", 0.4919, 0.1533, 0.6204], ["O", "4e", 0.4936, 0.5497, 0.608], ["O", "4e", 0.4957, 0.2431, 0.3832], ["O", "4e", 0.4972, 0.5592, 0.1052]]}}, "measured": ["The calculation began from the structure of COD 1531069 (Alimpiev et al., Journal of Crystal Growth, 2002)."], "notes_on_the_results": {"notes": ["Relaxed BeAl₆O₁₀: space group P2_1/c, 136 atoms in the primitive cell, 8.82 Å³ per atom, 3.66 g/cm³", "Neighbours: Be1 and Be2 have 4 O at 1.57 to 1.71 Å [BeO₄ tetrahedron, angles 97 to 122°]. Al1 and Al12 have 4 O at 1.73 to 1.82 Å [AlO₄ tetrahedron, angles 106 to 117°]. Al2, Al3, Al4, Al8, Al10 and Al11 have 6 O at 1.83 to 2.06 Å [AlO₆ octahedron, uneven bonds, angles 79 to 104°]. Al5, Al6, Al7 and Al9 have 6 O at 1.82 to 2.06 Å [AlO₆ octahedron, uneven bonds, angles 77 to 105°]. O1, O2, O4, O17, O19 and O20 have 4 Al at 1.76 to 2.06 Å. O3 and O18 have 3 Al at 1.73 to 1.85 Å. O5, O8, O9, O10, O11, O12, O13 and O16 have 1 Be at 1.57 to 1.71 Å and 3 Al at 1.86 to 2.06 Å. O6 and O15 have 4 Al at 1.81 to 2.00 Å. O7 and O14 have 3 Al at 1.82 to 1.88 Å. The shortest Be–Al distance is 2.51 Å and Al–Al 2.72 Å.", "Formation energy: −3.188 eV per atom, from hcp Be (space group P6_3/mmc), fcc Al (space group Fm-3m) and O₂ molecules.", "Magnetism: no moments survive from a start with parallel spins.", "Band gap (rev-vdW-DF2): 5.38 eV, direct, at Γ."]}, "run_times": {"this_calculation": ["The learned potential PET-MAD, first guess at the structure, which DFT may not use (136 atoms): 37 s on 4 vCPUs (AMD EPYC).", "VASP, rev-vdW-DF2 single point, 2 runs (136 atoms): 21 min (4 k-points, spin-polarised, light settings) and 37 min (24 k-points) on 32 vCPUs.", "The learned potential PET-OMat, finite-difference Hessian to precondition DFT's relaxation (136 atoms): 98 s on 4 vCPUs (AMD EPYC).", "VASP, rev-vdW-DF2 relaxation (136 atoms, 4 k-points, 3 steps): 32 min on 32 vCPUs (Intel Xeon).", "VASP, rev-vdW-DF2 single point with band energies (136 atoms, 8 k-points, bands at 49 k-points): 1.9 h on 32 vCPUs (Intel Xeon).", "Together these used 108 vCPU-hours."]}}